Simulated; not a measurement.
{"material": "amorphous SiO₂/largely crystalline HfO₂ with an oxide layer of 75% In and 25% Sr", "family": "dipole layers between amorphous silica and largely crystalline hafnia", "design": {"dopant": "In", "codopant": "Sr", "share": 25}, "added_cations_1e14_per_cm2": {"In": 5.44, "Sr": 1.81}, "method": "Learned potentials made this structure. NEP89 quenched the two films, and PET-MAD relaxed them, and then, with every mass set to 25 u, melted the middle of the stack at 5000 K, held it at 3200 K for 4.5 ps, cooled it to 1400 K in 9 ps and then to 100 K, and relaxed it. r²SCAN at 500 eV (PAW, Γ point, dipole correction) then relaxed it for up to 12 steps, towards 0.12 eV/Å. Atoms tagged 0 stayed where the potentials put them, and those tagged 2 moved as one body. The undoped stacks' and crystalline oxides' values were calculated beforehand in the DFT code, with the same PAW files. A threshold shift is the vacuum step of a blank, which is the same stack with a layer of HfO₂, less this stack's.", "check_against_measurements": "This method missed its check: for six elements, differences between mean shifts were 0.32 V off, where 0.25 was allowed and predicting no change gives 0.44. That supports a large change's direction, and not its size. The other quantities are unchecked. No measured shift was compared for In. Measured with Sr alone, in other stacks: the most negative of five caps of unknown dose (Kirsch et al., Applied Physics Letters, 2008), whose shifts were 0.25 to 0.6 V in size (Sivasubramani et al., VLSI Symposium 2007).", "limits": "There is no silicon channel, gate metal or fixed charge, and the layer was put at the interface by hand. The potentials have no explicit long-range electrostatics. PET-MAD's energies favour large dipoles more than r²SCAN's do, so it probably exaggerates differences between layers. The slab's free faces can set its gap. The melt's height is fixed by an assumed volume for each oxide, which the added thickness mostly repeats.", "note": "This is one small glass. Its step scatters from glass to glass by 0.6 to 1.2 V, depending on the layer, so only the mean of many is a prediction. A state's shares are as the DFT code divides it among the atoms, and another division would give other shares.", "zero_of_the_shifts": "The blank only adds HfO₂ to HfO₂, which should shift nothing, yet its vacuum step lies 0.26 ± 0.05 V from that of the stack with no layer, for an unknown cause. So the zero of these shifts is unsure by about that much, and those from the blank were mostly more negative than the measured ones.", "threshold_shift_of_all_cells_V": {"mean": -0.549, "standard_error": 0.076, "cells": 127, "mean_from_the_stack_with_no_layer": -0.278}, "r2SCAN": {"vacuum_step_hafnia_less_silica_eV": -1.093, "slab_gap_eV": 3.414, "highest_filled_state_shares": {"Si": 0.01, "O": 0.95, "Hf": 0.02, "In": 0.02, "Sr": 0.0}, "lowest_empty_state_shares": {"Si": 0.05, "O": 0.58, "Hf": 0.05, "In": 0.31, "Sr": 0.02}, "threshold_shift_V": -0.739, "largest_force_left_eV_per_angstrom": 0.104, "dopants": {"In": {"effective_coordination_number": 4.59, "oxygen_bond_angstrom": 2.097, "share_of_its_oxygens_on_Si": 0.4, "share_of_its_oxygens_on_Hf": 0.55}, "Sr": {"effective_coordination_number": 5.46, "oxygen_bond_angstrom": 2.553, "share_of_its_oxygens_on_Si": 0.64, "share_of_its_oxygens_on_Hf": 0.5}}, "Si_O_Si_bridges": 41, "oxygens_on_one_Si": 14, "O_O_bonds": 0}, "structure_from_the_learned_potentials": {"cell_angstrom": [10.5, 10.5, 29.0], "elements": "Si O O O O Si O Si O O O O O O O O Si O O O O Si Si O Si Si Si Si O O O O O O O O O Si O O O Si Si O O O Si O Si Si Si Si O O Si O O O O O O O Si Si O O Si Si O Si O O Hf O O O Hf O O Hf O Hf Hf Hf O O O Hf Hf Hf O O O O O O O O O O O Hf O Hf Hf O O O Hf Hf O Hf O Hf O O O O O Hf Hf O O O O O Hf O O O O Hf Hf O Hf O O O O O O O Hf Hf O In O In In O Sr Sr O O In O O O O O O In In", "tags": "1111100110011010000000000111011101111111110010011001101101101011000000012121111111212112121212121221222211211111112122222122211122122111222212221111111111111111111", "positions_angstrom": [[1.465, 9.454, 11.412], [5.918, 3.572, 11.323], [8.883, 7.431, 17.991], [2.027, 7.941, 11.274], [4.136, 0.126, 10.416], [8.188, 0.898, 6.843], [1.486, 5.811, 5.194], [4.117, 0.06, 12.053], [2.044, 5.477, 12.15], [5.612, 6.841, 7.191], [10.018, 4.666, 8.453], [8.222, 3.214, 9.904], [7.172, 2.099, 13.075], [2.063, 1.444, 7.814], [8.871, 9.342, 10.279], [3.98, 1.221, 5.865], [5.26, 0.381, 6.436], [0.76, 6.857, 7.509], [5.217, 0.581, 8.037], [10.128, 4.132, 5.947], [8.543, 2.496, 7.17], [6.962, 6.324, 7.989], [1.515, 7.2, 6.103], [6.756, 0.891, 6.031], [4.861, 9.972, 9.145], [2.635, 6.447, 10.938], [9.706, 2.728, 10.414], [6.142, 9.478, 17.532], [9.312, 0.175, 5.869], [4.636, 1.502, 12.688], [8.059, 5.116, 11.584], [4.227, 6.577, 11.035], [3.102, 7.544, 6.317], [0.034, 9.188, 12.187], [4.975, 9.352, 12.656], [2.497, 10.294, 12.389], [6.259, 9.345, 9.772], [8.551, 1.319, 12.926], [1.392, 10.28, 10.036], [10.434, 1.801, 9.279], [6.632, 5.393, 9.344], [3.903, 7.814, 16.339], [1.259, 4.335, 5.908], [4.125, 8.691, 8.452], [1.847, 5.861, 9.63], [7.865, 5.227, 7.124], [2.407, 1.551, 6.184], [7.938, 7.795, 12.092], [0.963, 4.239, 12.423], [0.943, 5.465, 8.33], [9.067, 4.085, 7.202], [7.755, 9.17, 9.134], [8.223, 10.244, 12.788], [0.387, 9.993, 7.733], [8.895, 9.074, 11.879], [5.858, 0.363, 18.309], [1.448, 0.438, 5.488], [9.479, 1.745, 11.697], [5.339, 3.63, 14.102], [7.754, 7.709, 8.422], [0.195, 3.882, 11.018], [8.077, 10.421, 8.188], [7.176, 4.353, 10.532], [5.722, 2.792, 12.762], [0.643, 8.482, 5.551], [5.111, 9.277, 6.112], [0.287, 9.986, 6.11], [4.492, 8.036, 6.995], [2.027, 2.975, 5.45], [0.948, 0.635, 8.734], [1.867, 4.512, 7.411], [0.002, 4.876, 13.59], [8.341, 9.731, 22.267], [6.91, 6.792, 16.454], [4.46, 9.724, 23.754], [3.22, 2.754, 20.138], [9.817, 1.123, 19.648], [5.695, 2.732, 19.555], [4.88, 9.151, 16.511], [1.734, 6.188, 18.163], [6.211, 8.292, 18.647], [4.477, 7.779, 19.72], [0.506, 0.969, 23.364], [1.31, 9.825, 16.935], [7.226, 0.982, 21.984], [8.499, 6.252, 20.154], [8.153, 4.791, 15.172], [5.758, 0.977, 23.378], [6.054, 5.305, 15.303], [3.098, 6.215, 22.273], [0.54, 6.182, 19.831], [1.651, 9.717, 23.792], [5.875, 4.581, 17.671], [4.46, 6.218, 23.755], [3.224, 6.216, 20.137], [1.653, 6.214, 23.792], [8.795, 1.557, 18.001], [6.906, 6.23, 23.806], [1.655, 2.716, 23.791], [0.763, 2.866, 16.231], [4.51, 4.474, 21.79], [0.508, 7.968, 23.369], [4.506, 0.972, 21.792], [0.507, 4.467, 23.368], [1.735, 2.765, 18.164], [3.685, 9.685, 20.022], [4.463, 2.726, 23.747], [6.849, 2.136, 16.352], [7.166, 2.871, 18.181], [9.898, 7.889, 19.627], [9.432, 1.525, 14.302], [4.363, 1.104, 19.537], [8.479, 2.75, 20.144], [9.8, 4.484, 19.69], [9.753, 0.981, 21.78], [8.379, 4.52, 18.172], [9.758, 7.976, 21.785], [4.51, 7.967, 21.795], [9.71, 9.731, 23.738], [5.757, 4.477, 23.38], [8.344, 6.23, 22.273], [0.466, 4.491, 18.038], [7.228, 7.979, 21.988], [6.906, 2.728, 23.8], [6.903, 9.728, 23.797], [9.063, 9.739, 20.045], [4.487, 4.446, 19.504], [5.725, 6.096, 19.798], [1.98, 0.967, 21.976], [9.712, 6.225, 23.746], [10.042, 9.794, 16.145], [8.342, 2.731, 22.269], [3.096, 9.718, 22.275], [0.916, 0.724, 18.379], [7.185, 6.221, 18.382], [3.434, 1.603, 17.834], [9.755, 4.479, 21.784], [1.984, 7.966, 21.983], [7.228, 4.484, 21.989], [1.98, 4.466, 21.978], [0.537, 2.785, 19.828], [9.714, 2.727, 23.74], [5.759, 7.974, 23.382], [3.096, 2.719, 22.27], [1.005, 8.289, 18.389], [8.673, 8.038, 16.037], [4.346, 6.545, 15.467], [8.543, 0.88, 16.099], [8.508, 5.944, 13.34], [9.527, 7.43, 14.354], [1.395, 7.135, 14.114], [4.596, 1.319, 15.683], [7.388, 9.659, 16.51], [0.972, 6.196, 16.294], [10.115, 4.633, 15.937], [2.493, 8.445, 15.879], [6.36, 6.298, 13.642], [3.003, 4.473, 18.124], [2.199, 0.532, 15.54], [3.622, 7.309, 17.885], [1.724, 2.937, 12.98], [5.757, 7.535, 12.104], [1.063, 1.795, 14.478]]}, "structure_after_r2SCAN": {"cell_angstrom": [10.5, 10.5, 29.0], "elements": "Si O O O O Si O Si O O O O O O O O Si O O O O Si Si O Si Si Si Si O O O O O O O O O Si O O O Si Si O O O Si O Si Si Si Si O O Si O O O O O O O Si Si O O Si Si O Si O O Hf O O O Hf O O Hf O Hf Hf Hf O O O Hf Hf Hf O O O O O O O O O O O Hf O Hf Hf O O O Hf Hf O Hf O Hf O O O O O Hf Hf O O O O O Hf O O O O Hf Hf O Hf O O O O O O O Hf Hf O In O In In O Sr Sr O O In O O O O O O In In", "tags": "1111100110011010000000000111011101111111110010011001101101101011000000012121111111212112121212121221222211211111112122222122211122122111222212221111111111111111111", "positions_angstrom": [[1.377, 9.449, 11.405], [5.814, 3.56, 11.186], [8.607, 7.497, 17.782], [1.907, 7.927, 11.269], [4.069, 0.12, 10.369], [8.188, 0.898, 6.843], [1.486, 5.811, 5.194], [4.008, 0.08, 11.999], [1.951, 5.472, 12.115], [5.612, 6.841, 7.191], [10.018, 4.666, 8.453], [8.155, 3.196, 9.774], [6.98, 2.038, 12.931], [2.063, 1.444, 7.814], [8.883, 9.353, 10.258], [3.98, 1.221, 5.865], [5.26, 0.381, 6.436], [0.76, 6.857, 7.509], [5.217, 0.581, 8.037], [10.128, 4.132, 5.947], [8.543, 2.496, 7.17], [6.962, 6.324, 7.989], [1.515, 7.2, 6.103], [6.756, 0.891, 6.031], [4.861, 9.972, 9.145], [2.561, 6.453, 10.934], [9.626, 2.711, 10.334], [5.869, 9.541, 17.324], [9.312, 0.175, 5.869], [4.458, 1.552, 12.583], [8.039, 4.972, 11.531], [4.142, 6.623, 10.99], [3.102, 7.544, 6.317], [-0.045, 9.203, 12.194], [4.898, 9.412, 12.626], [2.41, 10.294, 12.36], [6.255, 9.353, 9.779], [8.377, 1.294, 12.794], [1.351, 10.277, 10.033], [10.412, 1.799, 9.228], [6.595, 5.414, 9.324], [3.642, 7.87, 16.127], [1.259, 4.335, 5.908], [4.125, 8.691, 8.452], [1.817, 5.853, 9.624], [7.865, 5.227, 7.124], [2.407, 1.551, 6.184], [7.835, 7.759, 11.901], [0.861, 4.239, 12.363], [0.943, 5.465, 8.33], [9.067, 4.085, 7.202], [7.756, 9.17, 9.131], [8.097, 10.202, 12.732], [0.387, 9.993, 7.733], [8.822, 9.04, 11.854], [5.599, 0.422, 18.117], [1.448, 0.438, 5.488], [9.321, 1.697, 11.574], [5.167, 3.664, 13.939], [7.754, 7.709, 8.422], [0.114, 3.846, 10.962], [8.077, 10.421, 8.188], [7.113, 4.312, 10.452], [5.571, 2.808, 12.628], [0.643, 8.482, 5.551], [5.111, 9.277, 6.112], [0.287, 9.986, 6.11], [4.492, 8.036, 6.995], [2.027, 2.975, 5.45], [0.948, 0.635, 8.734], [1.867, 4.512, 7.411], [-0.136, 4.882, 13.492], [8.001, 9.795, 22.031], [6.678, 6.858, 16.238], [4.12, 9.788, 23.518], [2.894, 2.805, 19.892], [9.515, 1.181, 19.419], [5.378, 2.811, 19.318], [4.603, 9.216, 16.311], [1.446, 6.254, 17.983], [5.924, 8.352, 18.437], [4.178, 7.843, 19.49], [0.166, 1.033, 23.128], [1.043, 9.872, 16.766], [6.885, 1.046, 21.748], [8.18, 6.322, 19.923], [7.932, 4.807, 15.016], [5.417, 1.041, 23.142], [5.82, 5.349, 15.14], [2.758, 6.279, 22.037], [0.225, 6.236, 19.626], [1.311, 9.781, 23.556], [5.598, 4.655, 17.418], [4.12, 6.282, 23.519], [2.905, 6.292, 19.901], [1.312, 6.278, 23.556], [8.552, 1.672, 17.757], [6.565, 6.294, 23.57], [1.315, 2.78, 23.555], [0.551, 2.904, 16.073], [4.17, 4.538, 21.554], [0.168, 8.031, 23.133], [4.166, 1.036, 21.556], [0.167, 4.531, 23.132], [1.468, 2.814, 18.014], [3.38, 9.746, 19.775], [4.123, 2.79, 23.511], [6.564, 2.182, 16.154], [6.877, 2.937, 17.97], [9.607, 7.958, 19.412], [9.223, 1.587, 14.164], [4.075, 1.158, 19.305], [8.142, 2.804, 19.903], [9.493, 4.544, 19.471], [9.413, 1.045, 21.544], [8.092, 4.588, 17.948], [9.417, 8.04, 21.549], [4.17, 8.03, 21.559], [9.37, 9.794, 23.502], [5.417, 4.541, 23.144], [8.003, 6.294, 22.037], [0.199, 4.534, 17.856], [6.888, 8.042, 21.752], [6.566, 2.792, 23.564], [6.563, 9.792, 23.561], [8.75, 9.803, 19.803], [4.185, 4.516, 19.286], [5.414, 6.152, 19.571], [1.639, 1.031, 21.74], [9.371, 6.289, 23.51], [9.786, 9.852, 15.966], [8.001, 2.795, 22.033], [2.756, 9.782, 22.039], [0.645, 0.77, 18.208], [6.899, 6.292, 18.172], [3.156, 1.644, 17.612], [9.415, 4.543, 21.548], [1.644, 8.03, 21.747], [6.888, 4.548, 21.753], [1.64, 4.53, 21.742], [0.215, 2.844, 19.644], [9.373, 2.791, 23.504], [5.419, 8.038, 23.146], [2.756, 2.782, 22.034], [0.745, 8.35, 18.219], [8.437, 8.092, 15.828], [4.119, 6.618, 15.245], [8.25, 0.92, 15.9], [8.335, 5.944, 13.226], [9.299, 7.527, 14.127], [1.166, 7.152, 13.968], [4.322, 1.381, 15.452], [7.114, 9.699, 16.302], [0.641, 6.273, 16.136], [9.871, 4.64, 15.789], [2.22, 8.48, 15.688], [6.194, 6.308, 13.47], [2.72, 4.538, 17.905], [1.964, 0.535, 15.378], [3.353, 7.348, 17.662], [1.633, 2.949, 12.924], [5.668, 7.618, 11.995], [0.83, 1.804, 14.348]]}, "run_times": ["melt and quench of 2 cells with the learned potential PET-MAD, 64 runs (163 atoms): 2,027 to 4,912 s each on 4 vCPUs (AMD EPYC, Intel Xeon).", "r²SCAN relaxation, 127 runs (163 atoms): 136 to 1,043 s each on 16 vCPUs (AMD EPYC, Intel Xeon).", "HSE06 single point, 4 runs (163 atoms): 420 to 833 s each on 16 vCPUs (AMD EPYC, Intel Xeon)."]}